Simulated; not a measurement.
{"formula": "Sr3O(CO4)", "space_group": "I4/mcm", "property": "point defect", "of": {"defect": "Na on Sr's site", "site": ["Sr", "8h", 0.1814, 0.6814, 0]}, "method": {"name": "r²SCAN supercell at one k-point, searched from several starting structures in PBEsol, corrected for its size, and set against HSE06's band edges", "program": "VASP 6.6.1, with our DFT code for the band edges and the permittivity, and pydefect 0.10.1 for the correction", "known_error": "Twenty-four acceptors' levels were 0.26 eV from measured ones on average, and mostly too deep; formation energies were 0.5 eV off for Schottky and Frenkel pairs, nearly all in halides, and a like calculation of neutral oxygen vacancies was 0.8 eV off."}, "notes": ["This Na has no valence electron left to give once the defect's charge is −1, so at +1 the further holes are on the host's atoms. Only the nearest neighbours are listed, so longer bonds may be left out. HSE06 often makes so wide a gap too narrow, by a few tenths of an eV or, in the widest, by over 2 eV, so levels may lie further from one edge or both than is given, and one just inside the true gap may be missed. The edges' error also passes into the formation energies of charged states, and of those with a shallow or localised carrier.", "The remaining notes are on the crystal's structure and ground state.", "The gap in r²SCAN is typically 20 to 30% too narrow, by our tests."], "caution": "Some of these results are doubtful; see the notes after them.", "values": {"host_band_gap_eV": 6.58, "stable_charges": [1, -1], "further_charges_may_be_stable": true, "transition_levels": [{"charges": "+1/-1", "above_valence_band_eV": 0.97, "below_conduction_band_eV": 5.61}], "formation_energy_with_fermi_level_at_valence_band_top_eV": {"+1": 0.03, "-1": 1.97}, "formation_energy_with_fermi_level_in_mid_gap_eV": -1.32, "growth_for_these_energies": {"favours_the_defect": "most", "chemical_potentials_from_elements_at_0_K_eV": {"Na": -1.89, "Sr": -4.85}, "in_equilibrium_with": ["the phases into which the crystal would decompose, in its place", "O₂ gas at 1000 K and 1 bar", "solid SrO from the Materials Project", "solid SrCO₃ from the Materials Project", "solid Na₂CO₃ from the Materials Project"]}}, "structure": {"cell": {"a": 6.816, "c": 10.023}, "sites": [["Sr", "4a", 0, 0, 0.25], ["Sr", "8h", 0.1814, 0.6814, 0], ["C", "4b", 0, 0.5, 0.25], ["O", "4c", 0, 0, 0], ["O", "16l", 0.1182, 0.6182, 0.3328]], "relaxed_in": "r²SCAN", "starting_structure": "a guess, made by putting other elements into a known structure and scaling its cell"}, "ground_state": {"method": "r²SCAN", "program": "our DFT code", "energy_above_hull_meV_per_atom": 71, "magnetic_order": "none"}, "notes_on_the_results": {"notes": ["Charges from +3 to −1 were calculated, in a supercell of 72 atoms whose images lie 9.6 Å apart. There, at one mean-value k-point, away from Γ, VASP relaxed 16 defect structures with PBEsol, and then, with r²SCAN, the best at each charge that the defect held. A relaxation stops, often at its first step in the second functional, once it is predicted to gain under 4 meV more in the first or 8 meV in the second, and that gain is counted. One that runs out of steps may have up to 50 meV left. The size correction (after Kumagai and Oba) uses a static permittivity of 13.6 to 17.1 by axis. Of two sites it is on the one that is lowest at a charge of −1, by 0.07 eV in PBEsol. Its other charges were started only there, and on another site its levels may differ.", "Aligned by the mean electrostatic potential, HSE06's valence-band top lies 0.80 eV below r²SCAN's, and its conduction-band bottom 0.37 eV above r²SCAN's, whose gap is 5.41 eV with the supercell's settings. Unless it is said below, a deep level stays put while those edges move, so its depth changes by that edge's shift.", "The level (+1/−1) takes more than one electron at once, but there the charge 0 lies 0.09 eV higher with its hole self-trapped (and its self-interaction taken out), so near that a negative U isn't shown.", "At a charge of −1, it has 8 O at 2.49 to 2.88 Å, where Sr had 8 O at 2.50 to 2.68 Å. At a charge of +1, it has 7 O at 2.20 to 2.68 Å, where Sr had 8 O at 2.50 to 2.68 Å (of which 1 O is now 2.94 Å away), and lies 0.3 Å off the site, and one O atom has moved 1.5 Å off its site, and two O have formed a bond of 1.52 Å.", "These energies put the crystal 71 meV per atom above its competing phases of other formulas, so it is taken as level with them, which narrows the chemical potentials' range or fixes them.", "The following capture's numbers are only for information, and aren't settled, since one of its two states is never stable. At a charge of 0 the defect can capture an electron from the conduction-band bottom, which frees 5.70 eV. The atoms then move, by 3.5 amu^½ Å in mass-weighted distance, and give 1.08 eV to phonons, so the emission peaks at 4.62 eV. Of that relaxation, 0.44 eV is the correction for the cell's size, mostly for the ions' polarisation beyond it. The motion and its forces are only those within the cell. By the forces that set off that motion, the phonons' mean energy is 50 meV, and so the Huang–Rhys factor is 22. That makes the band 0.55 eV wide at half its height in the cold, and 0.63 eV at 300 K. The two states' parabolas cross 4.9 eV up, which is the classical barrier to capture without light. Any error in HSE06's gap passes into these energies. This capture is at the level (0/−1), 0.88 eV above the valence-band top and 5.70 eV below the conduction-band bottom. That isn't among the levels above, since the state at a charge of 0 misses being stable by 0.09 eV where it comes nearest. In that state the hole traps itself. 78% of its orbital is on one O. The O's 5 bonds to Sr, of 2.47 to 2.50 Å, lengthen by between 0.06 and 0.11 Å, and its bond to Na, of 2.49 Å, lengthens by 0.04 Å. Farther out, three O at 3.12 to 5.39 Å move most, by 0.19 to 0.23 Å.", "With the Fermi level at the valence-band top, the formation energy is 1.08 eV at a charge of 0. By these runs that charge is never stable.", "O₂ is taken as no richer than at 1000 K and 1 bar, and all else is at 0 K. With the Fermi level less than 4.62 eV below the conduction-band bottom its energy is below zero, so it would form until it had pushed the Fermi level back. No growth is in equilibrium with so unstable a crystal. Its own atoms' chemical potentials are on average 0.07 eV higher than those that are used, and one element's may be many times that, which would shift the formation energies, but not the levels."]}, "run_times": {"this_property": ["Our DFT code, r²SCAN single point (18 atoms, 75 k-points): 6 s on 4 vCPUs (Intel Xeon).", "Our DFT code, HSE06 single point with band energies (18 atoms, 3×3×3 k-mesh, bands at 2 k-points): 27 s on 16 vCPUs (AMD EPYC).", "Our DFT code, r²SCAN single point with band energies (18 atoms, 75 k-points, bands at 4 k-points): 13 s on 4 vCPUs (Intel Xeon).", "Our DFT code, r²SCAN DFPT Γ-point phonons, permittivity and Born charges with their ground state (18 atoms, 75 k-points, further k-points of its own for the field's response): 41 s on 16 vCPUs (Intel Xeon).", "pydefect, finite-size charge corrections, 25 runs: 2 to 6 s each on 4 vCPUs (AMD EPYC), summing to 83 s.", "Its runs, timed or not, include those on the perfect crystal, and any on an element, but not those behind its hull of competing phases."]}}